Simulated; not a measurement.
{"formula": "LaAgBr4", "space_group": "C2/m", "property": "band gap", "method": {"name": "HSE06, without phonons or spin–orbit coupling, but for the values that name the coupling", "program": "dft", "known_error": "In our tests on 80 compounds of Cu or Ag, HSE06 missed the measured gap by 0.35 eV on average, and was usually too narrow."}, "notes": ["Coordinates of k are in the reciprocal axes of the conventional cell."], "structure": {"cell": {"a": 14.245, "b": 4.363, "c": 6.901, "beta": 115.98}, "sites": [["Ag", "2a", 0, 0, 0], ["La", "2d", 0, 0.5, 0.5], ["Br", "4i", 0.1343, 0, 0.4698], ["Br", "4i", 0.3762, 0, 0.0364]], "relaxed_in": "r²SCAN+rVV10", "starting_structure": "a calculated one from the Alexandria database"}, "values": {"band_gap_eV": 3.44, "gap_type": "direct", "valence_top_at": "zone-boundary point k = (1, 0, −0.5)", "conduction_bottom_at": "zone-boundary point k = (1, 0, −0.5)", "least_direct_gap_eV": 3.44, "band_gap_with_spin_orbit_eV": 3.43}, "ground_state": {"method": "r²SCAN+rVV10", "program": "dft", "energy_above_hull_meV_per_atom": 100, "band_gap_eV": 2.69, "magnetic_order": "none"}, "notes_on_the_results": {"notes": ["The conduction bands are as low at the zone-boundary point k = (1, 0, 0), to within 0.01 eV.", "The gap with spin–orbit coupling is HSE06's, less the 0.01 eV that the coupling takes from the gap in r²SCAN on this structure."]}, "run_times": {"this_property": ["HSE06 single point with band energies (6 atoms, 48 k-points, bands at 5 k-points): 15 s on 16 vCPUs (Intel Xeon).", "r²SCAN single point, 2 runs (6 atoms): 4 s (48 k-points) and 13 s (192 k-points) on 4 vCPUs (Intel Xeon).", "r²SCAN single point with band energies, 2 runs (6 atoms, 48 k-points): 8 s (bands at 30 k-points) and 16 s (bands at 105 k-points) on 4 vCPUs (Intel Xeon).", "r²SCAN+SOC single point with band energies (6 atoms, 48 k-points, with a search for the band edges over many further k-points): 7 s on 16 vCPUs (Intel Xeon).", "Together these used 8.6 vCPU-minutes.", "Of these, the runs added for a study of the band edges with spin–orbit coupling (methods run: r²SCAN, r²SCAN+SOC) used 4.6 vCPU-minutes.", "A calculation may also rest on runs that weren't added for it."]}}